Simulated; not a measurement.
{"formula": "CaCuP", "space_group": "P6_3/mmc", "property": "surface energy and work function", "of": {"face": "(1 0 -1 1)", "terminations": ["Ca, with Cu at 0.27 Å beneath it as cut", "Cu, with P at 1.06 Å beneath it as cut"]}, "method": {"name": "r²SCAN on a slab", "program": "dft", "known_error": "In our r²SCAN tests, work functions were 0.2 eV too low on average and up to 0.7 (37 faces of 16 crystals), and five elements' mean surface energies within 21% of measurement; compounds' are untested."}, "notes": ["The surface stress is rough: in our test on one face of a metal, it went from 0.8 to 1.9 N/m with the mesh and the thickness.", "The cut breaks 14.5 Ca–P (3.04 Å) and 5.8 Cu–P (2.32 Å) bonds per nm², for the two new faces together.", "The slab's two sides differ, so its energy and stress are their means, and any pair of numbers is in the order of the terminations.", "The slab is bare and stoichiometric. A learned potential (PET-OMat) chose its cut and starting positions, from which r²SCAN relaxed it, with its middle held. A reconstruction may have been missed, and no other thickness was tried."], "caution": "Some of these results are doubtful; see the notes after them.", "structure": {"cell": {"a": 4.01, "c": 7.895}, "sites": [["Ca", "2a", 0, 0, 0], ["Cu", "2c", "1/3", "2/3", 0.25], ["P", "2d", "1/3", "2/3", 0.75]], "relaxed_in": "r²SCAN", "starting_structure": "a calculated one from the Materials Project", "slab": {"atoms": 30, "thickness_A": 15.9, "surface_cell": {"a": 4.01, "b": 8.86, "gamma": 76.9}}}, "values": {"mean_surface_energy_J_per_m2": 1.27, "work_function_eV": [2.64, 4.01], "mean_tensile_surface_stress_averaged_over_directions_N_per_m": 0.2, "outer_atoms_move_out_from_slab_middle_A": [{"Ca": -0.19}, {"Cu": -0.2}]}, "ground_state": {"method": "r²SCAN", "program": "dft", "energy_above_hull_meV_per_atom": 0, "magnetic_order": "none"}, "notes_on_the_results": {"notes": ["Those differ slightly, which adds to the error of any difference between the runs, and can by itself fail a check.", "Another cut of this face gives 1.08 J/m².", "The remaining notes are on the crystal's structure and ground state.", "The ground state's bands, in r²SCAN, touch or overlap only slightly, and that functional can close a real gap."]}, "run_times": {"this_property": ["The learned potential PET-OMat, first guess at the structure, which DFT may not use (6 atoms): 8 s on 4 vCPUs (AMD EPYC).", "The learned potential PET-OMat, screening and relaxations of candidate slabs, 3 runs (at most 112 atoms): from 23 s (1 face) to 2.7 min (13 faces) on 16 vCPUs, summing to 3.7 min.", "r²SCAN relaxation in a fixed cell, 4 runs (cell with vacuum): from 16 s (24 atoms, 54 k-points, 4 steps) to 3.1 min (60 atoms, 25 k-points, 5 steps) on 16 vCPUs, summing to 6.3 min.", "r²SCAN single point, 5 runs: from 35 s (12 atoms, 1,008 k-points) to 2.2 min (30 atoms, 98 k-points, cell with vacuum) on 16 vCPUs, summing to 6.3 min.", "r²SCAN single point, 2 runs (6 atoms): 53 s (2,058 k-points) and 54 s (2,100 k-points) on 4 vCPUs (AMD EPYC).", "r²SCAN single point with band energies, 2 runs (cell with vacuum): 2.9 min (30 atoms, 84 k-points, bands at 21 k-points) and 3.9 min (60 atoms, 49 k-points, bands at 20 k-points) on 16 vCPUs.", "r²SCAN single point (24 atoms, 112 k-points, cell with vacuum): 76 s on 16 vCPUs (Intel Xeon).", "Together these used 6.6 vCPU-hours.", "These runs were for 4 cuts of its faces together."]}}